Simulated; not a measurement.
{"formula": "Au2ZrGa", "space_group": "I4/mmm", "property": "optical response and colour of a metal", "method": {"name": "r²SCAN", "program": "dft", "known_error": "In our tests on 21 metals, its reflectance near 633 nm missed the measured one by 4 percentage points in the median, but by 19 to 28 in copper, TiN and AuAl₂, and in an earlier test by 38 in VN."}, "notes": ["The spectrum is that of independent particles, without local fields or spin–orbit coupling. The free electrons' damping isn't calculated, but taken as 0.1 eV. The transitions between bands are smeared by 0.1 eV, and their lifetimes, which would smooth peaks and dips, are left out.", "A reflectance is a flat surface's at normal incidence, and the colour is that of its mirror reflection in daylight. They and ε are means over polarisations. The film is free-standing and has that mean ε, and the sunlight is AM1.5G. The sphere is far smaller than the wavelength, and a value for a range is a mean over photon energy.", "r²SCAN puts the filled d bands of Au too high, so any transitions from them begin too low, in a true metal by some tenths of an eV.", "The lowest plasmon is taken as the first energy at which ε₁ rises through zero with an ε₂ under 2, or under 5 if that zero is sharp. The strongest peak of energy loss can lie far higher. Over 8 eV ε₁ often grazes zero, so the plasmon can be many eV wide, and another zero could have counted. Its energy hasn't been tested against measurement."], "values": {"unscreened_plasma_energy_of_free_electrons_eV": 5.35, "least_unscreened_plasma_energy_over_polarisations_eV": 4.98, "polarisation_of_plasmon_and_onset": "along c", "lowest_plasmon_eV": 13.27, "interband_onset_eV": null, "reflectance_percent": {"450 nm": 55, "550 nm": 59, "633 nm": 60, "650 nm": 60}, "permittivity_at_633_nm": {"ε1": -4.7, "ε2": 23}, "interband_ε2": {"0.5 eV": 30, "0.75 eV": 35, "1 eV": 38, "1.25 eV": 35, "1.5 eV": 31, "2 eV": 23, "3 eV": 12, "5 eV": 7.7}, "plasmonic_quality_−ε1/ε2_at_633_nm": 0.2, "colour_CIELAB": {"L*": 81, "a*": 0, "b*": 4, "C*": 4}, "sunlight_absorbed_by_an_opaque_piece_percent": 38, "daylight_through_a_10_nm_film_percent": 22, "width_of_hyperbolic_range_eV": 0.0, "absorption_of_a_small_sphere_in_water_um2_per_um3": {"400 to 700 nm": 15, "700 to 1350 nm": 4.4}, "mean_interband_ε2_from_800_to_2500_nm": 35}, "structure": {"cell": {"a": 4.3, "c": 7.859}, "sites": [["Au", "4d", 0, 0.5, 0.25], ["Zr", "2a", 0, 0, 0], ["Ga", "2b", 0, 0, 0.5]], "relaxed_in": "r²SCAN", "starting_structure": "a calculated one from the Alexandria database"}, "ground_state": {"method": "r²SCAN", "program": "dft", "energy_above_hull_meV_per_atom": 90, "magnetic_order": "none"}, "notes_on_the_results": {"notes": ["The free electrons' plasma energy is 5.35 eV (5.0 across c and 6.0 along c). The plasmon is given for light polarised along c, where the crystal conducts best. That polarisation's ε₁ first rises through zero at 5.00 eV, but with an ε₂ of 5.8 that is too damped to count as a plasmon. The lowest zero that is sharp, or has little loss, is the plasmon at 13.27 eV.", "Up to 8 eV, the mean ε₂ of the transitions between bands has a local peak of 38 at 1.0 eV. For light polarised along c, the ε₂ of the transitions between bands is already over 1 at 0.3 eV, the lowest energy that is looked at, so no onset is given. A clear window, in which it stays under 1 just above the plasmon, is looked for only where the plasmon lies under 5 eV.", "At 633 nm, by axis, ε is 0.31 + 22i across c and −15 + 26i along c. Depending on the polarisation, it reflects 55% across c and 70% along c, a contrast of 15 points.", "The absorption of a small sphere of it in water has no strong, clear peak between 0.5 and 5 eV, but rises to 62 μm² per μm³ by 5 eV. The sphere's plasmon needs ε₁ near −3.5 and a small ε₂.", "From 3.05 eV to 4.10 eV, ε₁ is negative for one polarisation and positive for another, and that is the widest of several such stretches. But to count as hyperbolic it has to be larger in size than ε₂ in both, and no such range is 0.05 eV wide. Within that stretch it comes nearest at 3.48 eV, where ε is 2.3 + 13i across c and −2.3 + 8.1i along c."]}, "run_times": {"this_property": ["r²SCAN single point with independent-particle optics (4 atoms, 800 k-points, 400-point k-mesh for the optics, 60 bands, k·p interpolation between the k-points): 41 s on 4 vCPUs (Intel Xeon)."]}}